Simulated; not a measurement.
{"reaction": "As(NCO)3 → As(NCO)2 + NCO", "what": "Loss of NCO from tris(isocyanato)arsine as a radical, in the gas", "ligands": {"NCO": "isocyanato"}, "about": "Each species is calculated as one uncharged molecule in vacuum, in its lowest form found, whatever its form in a real solid, liquid or vapour. Molecules are chosen to fill series, and some have never been made.", "series": ["Loss of NCO from M(NCO)3 as a radical, in the gas", "Loss of X from AsX3 as a radical, in the gas", "Loss of NCO from As(NCO)Z2 as a radical, in the gas"], "method": {"program": "The DFT code, in Gaussian basis sets, with all electrons and scalar relativity (X2C).", "structures": "Shapes, conformers and spins were searched with the learned potential OrbMol-v2. The lowest few of each spin were then relaxed in PBE0-D3(BJ), which also gave the harmonic vibrations. That used x2c-TZVPPall on C and H, and the energies' basis on other atoms.", "energies": "Single points on those structures, each with a search for lower electronic states, in x2c-TZVPPall (quadruple zeta from K on) with added diffuse functions, and with no counterpoise correction. Open shells are unrestricted, and so is a singlet where that lowers it. Each species has the spin that is lowest in ωB97M-V, which is the main method. ωB97M(2) is a double hybrid.", "CCSD(T)": "On restricted Hartree–Fock orbitals, in x2c-TZVPPall, plus MP2's change on going to x2c-QZVPPall with added diffuse functions. Hf to Hg instead have cc-pwCVTZ-PP and cc-pwCVQZ-PP, with core potentials. The valence is correlated, with any shells just under it, and the rest is frozen. It isn't extrapolated to a complete basis.", "thermal_terms": "An ideal gas at 1 bar, of rigid rotors with PBE0-D3(BJ)'s unscaled harmonic vibrations. The entropy of modes under about 100 cm⁻¹ is damped by Grimme's formula. Only one conformer counts, so entropies and free energies of floppy molecules are rough. All the methods share these terms, and the spin–orbit shift.", "charges_and_bond_orders": "Intrinsic charges and spin populations come from the DFT code's own form of intrinsic atomic orbitals, and bond orders are Wiberg–Mayer indices in similar orbitals.", "spin_orbit_coupling": "Only degenerate radicals' first-order lowering is counted, from their PBE0 orbitals, or for a free atom from the DFT code's built-in PBE atom."}, "check_against_measurements": "This reaction counts as unchecked, as the check had too few cases like it. On 36 measured main-group bond enthalpies (nearly all to H, halogens or alkyls, and none of them to Ga or In), ωB97M-V is off by a mean of 10 kJ/mol (3.1%), and passes the marks that were set beforehand.", "check_of_the_search": "Of 139 random reactions that were searched again, with 2.5 times the effort and other random starts, 0 of 263 species and 2 of 32 saddles came out over 4 kJ/mol lower. The largest fall in a barrier was 41 kJ/mol (13%). The reaction enthalpies moved by a mean of 0.1 kJ/mol (0.04%). That leaves out 1 whose repeat hadn't ended.", "products_less_reactants": {"enthalpy_at_298_K_kJ_per_mol": {"ωB97M-V": 313.8, "PBE0-D3(BJ)": 314.3, "r²SCAN-D4": 306.1, "ωB97M(2)": 325.9, "CCSD(T)": 316.1}, "agreement": "The 5 values agree on its sign. They span 20 kJ/mol, or 6% of ωB97M-V's.", "its_parts_kJ_per_mol": {"ωB97M-V electronic energy": 323.1, "spin–orbit shift": -0.5, "PBE0-D3(BJ) zero-point energy": -10.4, "heating to 298 K": 1.7}, "PBE0-D3(BJ)_entropy_at_298_K_J_per_mol_K": 167, "ωB97M-V_Gibbs_energy_at_1_bar_kJ_per_mol": {"298 K": 264, "500 K": 228, "700 K": 193}, "D3(BJ)_dispersion's_part_of_PBE0's_value_kJ_per_mol": 8.7}, "the_broken_bond_in_PBE0-D3(BJ)": {"ligand": "NCO", "distances_Å": {"As–N": 1.84}, "bond_order": 0.81, "relaxed_force_constant_N_per_m": 274, "ligand's_intrinsic_charge_e": -0.39, "ligand's_Bader_charge_e": -0.58, "electronic_energy_to_part_the_unrelaxed_fragments_kJ_per_mol": 334, "their_relaxation_afterwards_kJ_per_mol": {"the rest": -10, "the ligand": -2}}, "ceilings_on_the_rate": {"method": "A rough ceiling, as no path was searched: the equilibrium constant, times the rate at which the two products would rejoin if every collision of hard spheres 5 Å across did so, and at most kT/h. A barrier to rejoining, a change of spin or the need to line up makes the real rate lower, perhaps by powers of ten. It's the forward rate alone, in the high-pressure limit, so a small molecule at a reactor's pressure can be far slower, and a surface far faster. The rates aren't checked against measurements, and an error of 10 kJ/mol changes one 8-fold at 300 °C. The methods share their entropies, whose error can be tenfold too, and isn't in the spread.", "200 °C": {"log10_of_the_rate_per_s": {"ωB97M-V": -15.9, "PBE0-D3(BJ)": -16.0, "r²SCAN-D4": -15.1, "ωB97M(2)": -17.3, "CCSD(T)": -16.2}, "spread_across_methods_in_powers_of_ten": 2.2, "in_ωB97M-V": {"set_by": "the products' parting", "ΔH_kJ_per_mol": 313, "log10_of_the_prefactor_of_exp(−ΔH/RT)_per_s": 18.6}}, "300 °C": {"log10_of_the_rate_per_s": {"ωB97M-V": -9.9, "PBE0-D3(BJ)": -9.9, "r²SCAN-D4": -9.2, "ωB97M(2)": -11.0, "CCSD(T)": -10.1}, "spread_across_methods_in_powers_of_ten": 1.8, "in_ωB97M-V": {"set_by": "the products' parting", "ΔH_kJ_per_mol": 312, "log10_of_the_prefactor_of_exp(−ΔH/RT)_per_s": 18.5}}, "400 °C": {"log10_of_the_rate_per_s": {"ωB97M-V": -5.6, "PBE0-D3(BJ)": -5.7, "r²SCAN-D4": -5.0, "ωB97M(2)": -6.6, "CCSD(T)": -5.8}, "spread_across_methods_in_powers_of_ten": 1.5, "in_ωB97M-V": {"set_by": "the products' parting", "ΔH_kJ_per_mol": 311, "log10_of_the_prefactor_of_exp(−ΔH/RT)_per_s": 18.5}}}, "species": [{"species": "As(NCO)3", "name": "tris(isocyanato)arsine", "formula": "C3AsN3O3", "spin": "singlet", "starts_relaxed": {"by the learned potential": 32, "by DFT, until clearly higher": 3}, "in_PBE0-D3(BJ)": {"bonds_to_the_centre": [{"ligand": "NCO", "count": 3, "distances_Å": {"As–N": 1.84}, "bond_order": 0.81, "relaxed_force_constant_N_per_m": 274, "ligand's_intrinsic_charge_e": -0.39}], "angles_degrees": {"N–As–N": [94, 98]}, "centre's_charge_e": {"intrinsic": 1.14, "Bader": 1.73}, "dipole_moment_D": 2.08, "highest_filled_level_eV": -8.6, "orbital_gap_eV": 6.96, "zero_point_energy_kJ_per_mol": 107.2, "entropy_at_298_K_J_per_mol_K": 439, "strongest_harmonic_infrared_bands_[cm⁻¹,km/mol]": [[488, 253], [1407, 90], [2318, 1566], [2330, 3101], [2374, 188]], "atoms_Å": "As 0.000 0.000 0.000; O 1.982 2.140 -2.557; C 1.230 1.816 -1.734; N 0.419 1.564 -0.874; O -0.497 0.288 3.836; C -0.492 0.530 2.701; N -0.521 0.862 1.539; O -3.475 1.250 -0.988; C -2.571 0.544 -0.842; N -1.669 -0.261 -0.726"}}, {"species": "As(NCO)2", "name": "bis(isocyanato)arsenic", "formula": "C2AsN2O2", "spin": "doublet", "⟨S²⟩_in_ωB97M-V": 0.755, "starts_relaxed": {"by the learned potential": 32, "by DFT, until clearly higher": 4}, "in_PBE0-D3(BJ)": {"bonds_to_the_centre": [{"ligand": "NCO", "count": 1, "distances_Å": {"As–N": 1.823}, "bond_order": 0.92, "relaxed_force_constant_N_per_m": 293, "ligand's_intrinsic_charge_e": -0.35}, {"ligand": "NCO", "count": 1, "distances_Å": {"As–N": 1.836}, "bond_order": 0.88, "relaxed_force_constant_N_per_m": 277, "ligand's_intrinsic_charge_e": -0.38}], "angles_degrees": {"N–As–N": [98]}, "centre's_charge_e": {"intrinsic": 0.73, "Bader": 1.17}, "centre's_intrinsic_spin_population": 0.83, "dipole_moment_D": 2.3, "highest_filled_level_eV": -6.36, "orbital_gap_eV": 3.03, "zero_point_energy_kJ_per_mol": 70.0, "entropy_at_298_K_J_per_mol_K": 375, "strongest_harmonic_infrared_bands_[cm⁻¹,km/mol]": [[486, 86], [695, 47], [1415, 54], [2325, 1934], [2360, 1116]], "atoms_Å": "As 0.000 0.000 0.000; O 1.722 -3.020 1.710; C 1.344 -2.270 0.910; N 0.986 -1.533 0.019; O -1.433 1.552 3.315; C -0.892 0.869 2.544; N -0.308 0.114 1.806"}}, {"species": "NCO", "name": "the neutral radical of the isocyanato ligand", "formula": "CNO", "smiles": "[N]=C=O", "spin": "doublet", "⟨S²⟩_in_ωB97M-V": 0.764}], "run_times": ["search over shapes, conformers and spins, with the learned potential OrbMol-v2, 3 runs (3 to 10 atoms): 10 to 74 s each on 4 vCPUs (AMD EPYC).", "PBE0-D3(BJ) relaxations and vibrations, in the DFT code (10 atoms): 317 s on 8 vCPUs (AMD EPYC).", "single points in four functionals, with PBE0's charges and bond orders, in the DFT code (10 atoms): 76 s on 8 vCPUs (AMD EPYC).", "PBE0-D3(BJ) relaxations and vibrations, in the DFT code, 2 runs (3 to 7 atoms): 67 to 659 s each on 4 vCPUs (AMD EPYC, Intel Xeon).", "single points in four functionals, with PBE0's charges and bond orders, in the DFT code, 2 runs (3 to 7 atoms): 20 to 69 s each on 4 vCPUs (AMD EPYC).", "CCSD(T) in a triple-zeta basis, and MP2 in a quadruple-zeta one, in the DFT code (10 atoms): 205 s on 16 vCPUs (AMD EPYC).", "CCSD(T) in a triple-zeta basis, and MP2 in a quadruple-zeta one, in the DFT code (7 atoms): 312 s on 8 vCPUs (AMD EPYC).", "CCSD(T) in a triple-zeta basis, and MP2 in a quadruple-zeta one, in the DFT code (3 atoms): 20 s on 4 vCPUs (AMD EPYC).", "PBE0-D3(BJ) single points of the two unrelaxed fragments, in the DFT code (7 atoms): 11 s on 4 vCPUs (AMD EPYC)."]}